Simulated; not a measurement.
{"title": "Selective deposition: H₂ [hydrogen] on what Mo(C₆H₆)₂ [bis(benzene)molybdenum] leaves on Cu₂O(100) with 5.6 bridging OH per nm² (a model of copper's native oxide)", "notation": "A star marks what is bound to the surface. ·H marks a molecule or ligand that has taken up a hydrogen. C₆H₆ is benzene. Where an atom is called the face's, it may be the fragment's.", "series": [{"series": "Selective deposition: H₂ [hydrogen] on what Mo(C₆H₆)₂ [bis(benzene)molybdenum] leaves on each surface", "what_changes": "the surface"}, {"series": "Selective deposition: H₂ [hydrogen] on what each precursor leaves on Cu₂O(100) with 5.6 bridging OH per nm² (a model of copper's native oxide)", "what_changes": "the precursor"}, {"series": "Selective deposition: each co-reactant on what Mo(C₆H₆)₂ [bis(benzene)molybdenum] leaves on Cu₂O(100) with 5.6 bridging OH per nm² (a model of copper's native oxide)", "what_changes": "the co-reactant"}], "method": {"slab": "The slab was cut from the bulk crystal, with 4 planes of Cu, and an H on each outer O of both sides, so that every Cu is Cu(I) with two bonds. The whole slab was relaxed, and its lower half then held. Three anneals of 1.5 ps from 550 K in r²SCAN+rVV10 found no lower form. It carries the product of the fastest first reaction that was found, Mo(C₆H₆)₂ → C₁₂H₁₁Mo* + H*, by C–H scission. For this record DFT relaxed all but the 56 held atoms of the slab's 145 (Cu₆₄MoC₁₂H₂₈O₄₀), in a periodic cell of 11.96 by 11.96 Å at 90° (1.43 nm²) that is 30 Å high.", "dft": "Plane-wave PAW DFT, with a cutoff of 540 eV (around which the plane waves fade out), the Γ point alone, Gaussian smearing of 0.01 eV and a dipole correction. Each gas is one molecule in a box, at the same cutoff. Structures were converged on r²SCAN+rVV10's own forces, to 0.03 eV/Å unless a doubt says otherwise, by our optimiser, in which a learned potential only chooses the next point. Each energy is then a single point with a search for lower electronic states, magnetic ones included. The values in HSE06-D3(BJ), optB88-vdW and rev-vdW-DF2 are such single points on r²SCAN+rVV10's structures, and not those methods' own minima or saddles. ωB97M-V was run only where r²SCAN+rVV10 gives the slab a gap of over 1.2 eV in all the states concerned.", "search_for_poses": "The bound state is the lowest unreacted one that the searches for reactions met, so only places near the reacting sites were tried.", "search_for_reactions": "The sorts of reaction were chosen by rule, from the molecule's groups and the face's sites. Each was searched with the potential PET-MAD (PET-MAD-S 1.6, learned from r²SCAN without spin), with D3(BJ) added, from many docked starts at a few sites of each kind, by climbing from half-made bonds and by driving them. A second search with a learned potential proposed further paths. DFT followed the likeliest paths of the likeliest sorts, going by their tops and by how firmly their products are held. A product is its own path's, where one was joined, and a lower one may lie at another site. No barrier was searched for between the gas, the bound state and a path's own start. A lower path, or another reaction altogether, may exist.", "warnings": "The optimiser's points go through the program's interface for dynamics, which can warn of a trajectory's energy whenever the search jumps to an unrelated structure. A real change of electronic state at a given structure shows against its single point, and is then listed as a doubt.", "states": "All of these are r²SCAN+rVV10's, unless a key names another method. An atom's number is its place in the cell, and a bonded neighbour is any atom within about 1.3 times the sum of the covalent radii, which at a saddle can be a mere contact. An imaginary wavenumber is from DFT's curvature along a direction that the optimiser's model gave, so its size is a lower limit. A slab's gap and edges are those of the whole thin slab at its k-points, surface states and underside included, so they aren't the material's own. Where a molecule has no bound empty level, its LUMO is a state of its box. The dipole is the whole cell's, and is positive where its positive end is on top. Positions are those of the molecule and the atoms that hold it, with the vacuum along +z."}, "known_errors": ["This method's transition states missed our check against measurements: r²SCAN+rVV10 put 18 of 19, mostly of small molecules on silicon and metals, lower against the gas than experiments do, and was off by 0.38 eV on average (76% of their mean size, or 3.7 decades in a rate at 250 °C), and rev-vdW-DF2 by 0.30 eV (59%). A second check judged r²SCAN+rVV10's mean errors by pass marks that we fixed beforehand. Its measurements are mostly of small molecules, and its desorptions mostly of weakly bound ones, near 200 K. The 55 free-energy barriers to desorption from metals were 22% off, mostly too high, which passes, but is no better than guessing one value for all (rev-vdW-DF2 was 30% off, mostly too low, and misses). Without Au and Ag r²SCAN+rVV10's error is 32%, which would miss. The 31 on bare oxides and graphite were 18% off, which passes (rev-vdW-DF2 was 29% off, and misses). The 20 prefactors of desorption were 1.5 decades off, mostly too high, which only just passes, but is no better than guessing one value for all. The 16 free-energy barriers to a first reaction on metals were 26% off, mostly too low, which misses (rev-vdW-DF2 was 26% off, mostly too low, and misses). The 14 free-energy barriers to a layer's decomposition on metals were 51% off, mostly too high, which misses, and is no better than guessing one value for all (rev-vdW-DF2 was 50% off, and misses). The worst was four times too high, in a perfect layer that left its fragments no free site, and 3 more layers gave no value. The 10 chances that a precursor reacts at a collision were 4.2 decades off, too high in 8, which misses, and is no better than guessing one value for all (rev-vdW-DF2 was 4.0 decades off, too high in 8, and misses). About half of those references are our estimates from the dose that saturates a face, whereas the calculation is for its best site. The 12 chances that H₂ or CH₄ reacts at a collision with a metal were 1.6 decades off, too high in 12, which passes (rev-vdW-DF2 was 1.0 decades off, too high in 10, and passes). The 43 full layers' densities were 27% off, which misses. On metals the outcome was right for 42 of 43 molecules that react on heating, and 18 of 27 that leave whole, which misses. Another 5 of its slowest cases hadn't ended. No rate was checked for a precursor of Mo, Ru or Hf, on a native oxide, or for any precursor on a layer.", "In r²SCAN+rVV10, 39 bound states moved by 0.02 eV on average (1% of the binding), and by 0.2 eV at most. The tops of 34 fastest reactions moved by 0.11 eV (11% of the barrier): four were lower by 0.1 to 0.5 eV, and three were higher, the worst by 0.8 and 1.2 eV. Once a slower reaction's top fell by 0.5 eV, which made it the fastest. Both searches share their potentials and their rules for sites, so they can miss the same path.", "Outside the rates, energies are electronic ones, extrapolated to no smearing, with no zero-point, thermal or entropy terms and no spin–orbit coupling. They hold for this slab and coverage, and the slab's size wasn't varied for this case.", "The face is one ideal slab, without steps, defects or impurities other than any that its description names, and it carries one such molecule in each cell.", "These are calculated steps on ideal slabs, and no forecast of whether or where a film grows, even where the methods agree. A rule that we built on such steps called 22 of 50 published cases of selective deposition rightly (44%), where always saying “no selectivity” gets 25."], "doubts": ["A real native oxide is disordered, can have Cu(II) at its top, and has the metal beneath it. This slab has none of those, and no Cu that lacks a bond.", "The fragment is taken as given. By r²SCAN+rVV10 at 250 °C and 10 Pa it forms at 10^-5.4 s⁻¹ for each site, and falls back at 10^-2.8 s⁻¹. That first reaction has doubts of its own."], "binding": {"value": {"quantity": "adsorption energy, which is negative where it binds. With its sign turned it's the barrier to desorption, if none lies in the way of adsorption", "eV": {"r²SCAN+rVV10": -0.11, "HSE06-D3(BJ)": -0.13, "optB88-vdW": -0.13, "rev-vdW-DF2": -0.1}, "agreement": "The slab's 4 methods with dispersion agree on the sign, and span 0.03 eV, or 27% of r²SCAN+rVV10's value."}, "held_by": "no bond or hydrogen bond, going by distances", "shortest_distances_Å": {"its H to the face's O": 2.46}, "states": {"the surface alone": {"bonded_neighbours_Å": {"O101": "H117 0.97, Cu93 1.85, Cu85 1.85", "H114": "O98 0.97"}, "bader_charges_e": {"O101": -1.17, "H114": 0.56}, "gap_eV": {"r²SCAN+rVV10": 0.76, "HSE06-D3(BJ)": 1.65}, "band_edges_from_the_vacuum_eV": {"r²SCAN+rVV10": {"highest_filled": -3.33, "lowest_empty": -2.57}, "HSE06-D3(BJ)": {"highest_filled": -3.81, "lowest_empty": -2.16}}, "dipole_e_Å": 0.35}, "the free molecule": {"bonded_neighbours_Å": {"H146": "H147 0.74", "H147": "H146 0.74"}, "bader_charges_e": {"H146": 0.0, "H147": 0.0}, "homo_lumo_gap_eV": {"r²SCAN+rVV10": 10.91, "HSE06-D3(BJ)": 11.49}}, "the bound molecule": {"bonded_neighbours_Å": {"O101": "H117 0.97, Cu93 1.85, Cu85 1.85", "H114": "O98 0.97", "H146": "H147 0.75", "H147": "H146 0.75"}, "bader_charges_e": {"O101": -1.17, "H114": 0.57, "H146": -0.04, "H147": 0.03, "sum over the atoms from the gas": -0.01}, "gap_eV": {"r²SCAN+rVV10": 0.76, "HSE06-D3(BJ)": 1.65}, "dipole_e_Å": 0.35}}, "vibrations": {"method": "r²SCAN+rVV10, harmonic, with imaginary wavenumbers written as negative", "moving_atoms": "H2", "zero_point_energy_less_the_reactants_eV": 0.07, "wavenumbers_per_cm": [4323, 410, 309, 194, 160, 94]}, "positions_Å": "Cu85 -3.09 7.41 13.76; Cu93 -2.96 4.62 13.90; O98 -5.98 8.96 14.98; O101 -3.07 6.07 15.05; H114 -5.19 8.95 15.53; H117 -2.26 6.23 15.56; H146 -4.65 7.56 17.41; H147 -4.30 7.18 16.87"}, "reactions": [{"sort": "displacement of the fragment's C₆H₆", "equation": "Mo(C₆H₆)(C₆H₅)* + H₂ → Mo(C₆H₅)(H₂)* + C₆H₆, with the co-reactant's H–H bond parted", "outcome": "DFT's search first gave no path. All the structures that it had calculated, on any proposed path, were then linked to their near neighbours. The top that is given is the highest structure on the lowest such chain from the whole molecule to a product of this sort, perhaps at another site. That product lies at about +0.5 eV in r²SCAN+rVV10, but the products that are given are the first search's. Any doubts or notes on a saddle or a path are the first search's.", "doubts": ["Its top is the highest structure on the lowest way through all that DFT's search calculated, and may be no true saddle.", "Some of these results are doubtful; see the notes after them."], "values": [{"quantity": "barrier, from the bound molecule to the approximate top", "eV": {"r²SCAN+rVV10": 1.38, "HSE06-D3(BJ)": 1.4, "optB88-vdW": 1.34, "rev-vdW-DF2": 1.38}, "agreement": "The slab's 4 methods with dispersion span 0.06 eV, or 4% of r²SCAN+rVV10's value."}, {"quantity": "energy of the approximate top, from the reactants apart", "eV": {"r²SCAN+rVV10": 1.27, "HSE06-D3(BJ)": 1.27, "optB88-vdW": 1.22, "rev-vdW-DF2": 1.27}, "agreement": "The slab's 4 methods with dispersion agree on the sign, and span 0.05 eV, or 4% of r²SCAN+rVV10's value."}, {"quantity": "reaction energy with the by-product in the gas, from the reactants apart", "eV": {"r²SCAN+rVV10": 1.41, "HSE06-D3(BJ)": 1.56, "optB88-vdW": 1.41, "rev-vdW-DF2": 1.41}, "agreement": "The slab's 4 methods with dispersion agree on the sign, and span 0.15 eV, or 11% of r²SCAN+rVV10's value."}], "states": [{"state": "the approximate top", "lengths_Å": {"Mo121–H147": 1.83, "Mo121–C134": 3.83, "Mo121–C135": 3.3, "Mo121–C136": 2.39, "Mo121–C137": 2.33, "Mo121–C138": 2.98, "Mo121–C139": 3.65, "Mo121–H146": 1.87, "H146–H147": 0.86}, "bonded_neighbours_Å": {"Mo121": "H147 1.83, H146 1.87, 8 C at 2.20 to 2.39", "C134": "H140 1.08, C135 1.37, C139 1.42", "C135": "H141 1.08, C134 1.37, C136 1.43", "C136": "H142 1.09, C137 1.42, C135 1.43, Mo121 2.39", "C137": "H143 1.08, C138 1.42, C136 1.42, Mo121 2.33", "C138": "H144 1.08, C139 1.38, C137 1.42", "C139": "H145 1.08, C138 1.38, C134 1.42", "H146": "H147 0.86, Mo121 1.87", "H147": "H146 0.86, Mo121 1.83"}, "bader_charges_e": {"Mo121": 1.09, "C134": -0.02, "C135": -0.01, "C136": -0.17, "C137": -0.14, "C138": -0.04, "C139": -0.03, "H146": -0.08, "H147": -0.04}, "gap_eV": {"r²SCAN+rVV10": 1.04, "HSE06-D3(BJ)": 1.93}, "dipole_e_Å": 0.16}, {"state": "the surface after the step", "is": "a minimum", "lengths_Å": {"Mo121–H147": 1.73, "Mo121–H146": 1.7, "H146–H147": 1.83}, "bonded_neighbours_Å": {"Mo121": "H146 1.70, H147 1.73, C125 2.20, C126 2.23, C122 2.30, C127 2.31, C124 2.34, C123 2.42, O97 2.24, Cu88 2.95", "H146": "Mo121 1.70", "H147": "Mo121 1.73"}, "bader_charges_e": {"Mo121": 1.23, "H146": -0.29, "H147": -0.39}, "gap_eV": {"r²SCAN+rVV10": 0.82, "HSE06-D3(BJ)": 1.79}, "band_edges_from_the_vacuum_eV": {"r²SCAN+rVV10": {"highest_filled": -3.89, "lowest_empty": -3.07}, "HSE06-D3(BJ)": {"highest_filled": -4.38, "lowest_empty": -2.59}}, "dipole_e_Å": -0.03, "other_bonds_since_the_reactants": "Cu88–Mo121 and O97–Mo121 formed"}], "positions_Å": {"the approximate top": "Mo121 -0.05 7.58 17.05; C134 0.15 4.49 19.32; C135 0.24 4.41 17.95; C136 0.95 5.41 17.23; C137 1.74 6.37 17.92; C138 1.54 6.48 19.32; C139 0.75 5.57 20.00; H140 -0.40 3.74 19.87; H141 -0.23 3.61 17.40; H142 1.15 5.25 16.17; H143 2.59 6.84 17.44; H144 2.07 7.25 19.88; H145 0.62 5.67 21.07; H146 -1.34 6.23 17.22; H147 -1.70 6.95 17.54", "the surface after the step": "Mo121 0.78 6.48 15.97; H146 -0.60 5.57 16.38; H147 1.07 4.83 16.43"}, "notes_on_the_results": {"doubts": ["A stretch of that way, between two like minima, has no located saddle, and a higher one may lie there.", "Its top has no imaginary vibration among the atoms that were moved, so it's very flat, or needs more of the face to move."]}}], "other_sorts_that_were_searched": [{"sort": "transfer of its hydrogen to the fragment's C₆H₆", "equation": "Mo(C₆H₆)(C₆H₅)* + H₂ → MoH(C₆H₅)(C₆H₆·H)*", "outcome": "In DFT its product fell back, with no barrier."}], "rates": {"about": "Rates are by transition-state theory, from each named method's energies on r²SCAN+rVV10's structures, with a value for each temperature. The spread is the range of the methods' logarithms. rev-vdW-DF2 and optB88-vdW are close kin, so their agreement shows little. Gases are ideal, with their translation, rigid rotation, symmetry number and spin. Calculated vibrations are r²SCAN+rVV10's harmonic ones, of the whole molecule and of the surface's light atoms that it engages. A small imaginary one counts as real, and any under 50 cm⁻¹ is raised to that. Estimated vibrations come from a rule of ours, which turns a gas's rigid motions into soft vibrations and is fitted to calculated ones, so their prefactors are only typical ones. On 919 calculated states, most of them outside that fit, it misses the free energy's thermal part by 12% on average (about 13-fold in a rate at 280 °C), and by far more with bulky ligands, so it's shifted to match a like calculated state where there is one. Where H₂ meets a precursor's fragment, the estimate for a top or an added product is instead the median of the like calculated ones, which misses those by 7% on average. Every site is taken to cover 0.2 nm², to match the calculated one, to ignore its neighbours and to trap each molecule that strikes it while it's empty. Desorption follows from that by detailed balance. “At once” marks a constant over kT/h, about 10¹³ s⁻¹, where this theory fails and no spread is given. A reaction's rate is how fast an unreacted site is converted for good, if that were its only reaction. A product can fall back until its by-product leaves, or until a further step uses it up, which is assumed to take a second. Only the time that a site spends unreacted is counted, so a rate can exceed that step's. The rate includes the wait for a molecule, so it can't exceed the collisions, and methods that all reach that limit may still differ on the barrier. Tunnelling, other conformers and a weakly bound molecule's free gliding are left out, so the spread isn't the whole error. These are single steps on an ideal face, and not rates of growth.", "celsius": [150, 250, 350, 450], "gas_pressure_Pa": 10, "log10_collisions_with_a_site_per_second": [5.3, 5.2, 5.2, 5.1], "the_whole_molecule": {"vibrations": "calculated", "entropy_of_adsorption_J_per_mol_K_at_250_C_and_1_bar": -81, "desorption": {"log10_rate_constant_per_second": {"r²SCAN+rVV10": ["at once", "at once", 13.1, 13.1], "rev-vdW-DF2": ["at once", "at once", 13.1, 13.1], "optB88-vdW": [12.8, 12.9, 12.9, 12.9], "HSE06-D3(BJ)": [12.7, 12.8, 12.9, 12.9], "spread": [null, null, 0.2, 0.2]}}, "log10_share_of_sites_taken_if_it_did_not_react": {"r²SCAN+rVV10": [-7.8, -7.9, -7.9, -7.9], "rev-vdW-DF2": [-7.8, -7.9, -7.9, -8.0], "optB88-vdW": [-7.5, -7.6, -7.7, -7.8], "HSE06-D3(BJ)": [-7.5, -7.6, -7.7, -7.8], "spread": [0.3, 0.3, 0.2, 0.2]}}, "reactions": [{"equation": "Mo(C₆H₆)(C₆H₅)* + H₂ → Mo(C₆H₅)(H₂)* + C₆H₆, with the co-reactant's H–H bond parted", "note": "An approximate top stands in for its transition state, so its rate is rough.", "vibrations": "calculated and estimated", "over_its_transition_state_from_the_bound_molecule": {"log10_prefactor_per_second_at_250_C": 11.6, "arrhenius_activation_energy_eV_at_250_C": {"r²SCAN+rVV10": 1.34, "rev-vdW-DF2": 1.34, "optB88-vdW": 1.31, "HSE06-D3(BJ)": 1.36}, "log10_rate_constant_per_second": {"r²SCAN+rVV10": [-4.4, -1.4, 0.7, 2.2], "rev-vdW-DF2": [-4.4, -1.3, 0.7, 2.2], "optB88-vdW": [-4.0, -1.0, 1.0, 2.5], "HSE06-D3(BJ)": [-4.7, -1.5, 0.6, 2.1], "spread": [0.7, 0.5, 0.4, 0.4]}}, "log10_chance_that_a_colliding_molecule_reacts_before_it_leaves": {"r²SCAN+rVV10": [-17.5, -14.4, -12.4, -10.9], "rev-vdW-DF2": [-17.4, -14.4, -12.4, -10.9], "optB88-vdW": [-16.8, -13.9, -11.9, -10.5], "HSE06-D3(BJ)": [-17.4, -14.4, -12.3, -10.8], "spread": [0.7, 0.5, 0.5, 0.4]}, "log10_rate_per_site_per_second": {"r²SCAN+rVV10": [-12.2, -9.2, -7.2, -5.7], "rev-vdW-DF2": [-12.2, -9.2, -7.2, -5.7], "optB88-vdW": [-11.5, -8.7, -6.7, -5.3], "HSE06-D3(BJ)": [-12.2, -9.2, -7.2, -5.7], "spread": [0.7, 0.5, 0.5, 0.4]}}]}, "run_times": ["r²SCAN+rVV10 relaxation, with the learned potential PET-MAD choosing the steps, 13 runs (135 to 147 atoms): 166 to 664 s each on 16 vCPUs (AMD EPYC, Intel Xeon).", "r²SCAN+rVV10 single point, with a search for lower electronic states, 19 runs (135 to 147 atoms): 336 to 1,055 s each on 16 vCPUs (AMD EPYC, Intel Xeon).", "r²SCAN+rVV10 relaxation of a molecule in the DFT code, with the learned potential PET-MAD choosing the steps, 2 runs (2 to 12 atoms): 13 to 40 s each on 8 vCPUs (AMD EPYC, Intel Xeon).", "r²SCAN+rVV10 single point of a molecule in the DFT code, with a search for lower electronic states, 2 runs (2 to 12 atoms): 18 to 86 s each on 8 vCPUs (AMD EPYC, Intel Xeon).", "search for the step's paths with the learned potential PET-MAD and D3(BJ), 2 runs (147 atoms): 16,126 to 21,106 s each on 16 vCPUs (AMD EPYC).", "first guesses at the step's saddles with the learned potential PET-MAD and D3(BJ), 2 runs (147 atoms): 485 to 755 s each on 16 vCPUs (AMD EPYC).", "searches for saddles and their ends with a learned potential, and not DFT, 6 runs (147 atoms): 15 to 546 s each on one shared H100.", "turning groups about their bonds, with no energies, 2 runs: 3 to 4 s each on 4 vCPUs (AMD EPYC).", "checks of the proposed structures with the learned potential PET-MAD and D3(BJ), 2 runs (147 atoms): 677 to 734 s each on 8 vCPUs (AMD EPYC).", "r²SCAN+rVV10 search for saddles and their ends in the DFT code, with the learned potential PET-MAD choosing the steps, 2 runs (147 atoms): 13,195 to 17,948 s each on 32 vCPUs (Intel Xeon).", "r²SCAN+rVV10 search for saddles and their ends in the DFT code, with the learned potential PET-MAD choosing the steps, 2 runs (147 atoms): 3,316 to 5,353 s each on 16 vCPUs (Intel Xeon).", "search for the lowest product with the learned potential PET-MAD and D3(BJ) (147 atoms): 624 s on 16 vCPUs (AMD EPYC).", "r²SCAN+rVV10 search near a path's top in the DFT code, with the learned potential PET-MAD choosing the steps, 2 runs (147 atoms): 201 to 263 s each on 16 vCPUs (AMD EPYC).", "rev-vdW-DF2 single point, with a search for lower electronic states, 5 runs (135 to 147 atoms): 141 to 455 s each on 16 vCPUs (Intel Xeon).", "optB88-vdW single point, with a search for lower electronic states, 5 runs (135 to 147 atoms): 136 to 274 s each on 16 vCPUs (AMD EPYC, Intel Xeon).", "HSE06-D3(BJ) single point, with a search for lower electronic states, 5 runs (135 to 147 atoms): 762 to 3,274 s each on 16 vCPUs (AMD EPYC, Intel Xeon).", "anneals by molecular dynamics, and relaxations with a learned potential, and not DFT (135 atoms): 78 s on one shared H100.", "rev-vdW-DF2 single point of a molecule in the DFT code, with a search for lower electronic states, 2 runs (2 to 12 atoms): 10 to 92 s each on 8 vCPUs (AMD EPYC, Intel Xeon).", "optB88-vdW single point of a molecule in the DFT code, with a search for lower electronic states, 2 runs (2 to 12 atoms): 10 to 92 s each on 8 vCPUs (AMD EPYC, Intel Xeon).", "HSE06-D3(BJ) single point of a molecule in the DFT code, with a search for lower electronic states, 2 runs (2 to 12 atoms): 9 to 82 s each on 8 vCPUs (AMD EPYC, Intel Xeon).", "r²SCAN+rVV10 force constants by finite differences in the DFT code, 5 runs (135 to 147 atoms): 556 to 2,797 s each on 16 vCPUs (Intel Xeon).", "r²SCAN+rVV10 force constants by finite differences in the DFT code, 2 runs (2 to 12 atoms): 25 to 472 s each on 8 vCPUs (AMD EPYC, Intel Xeon)."]}